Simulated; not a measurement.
{"material": "Cr₃Si on diamond(001)", "family": "contacts to diamond", "design": {"semiconductor": "diamond", "face": "(001)", "contact": "Cr3Si", "termination": null}, "name": "Cr₃Si on diamond(001)", "semiconductor": "diamond", "semiconductor_face": "(001)", "contact": "Cr3Si", "contact_structure": "A15", "contact_space_group": "Pm-3n", "spin": "none, so any magnetic order is left out", "terminating_element": null, "segregated_element": null, "method": "Periodic cells of alternating semiconductor and contact, each with two interfaces and its own orientation of the contact, which takes the strain. The learned potential PET-MAD chose each cell's endings and arrangement. Our DFT code then relaxed all but the semiconductor's middle in r²SCAN (PAW, 480 eV). A barrier joins r²SCAN's Fermi level to the bulk's HSE06 band edges through the electrostatic potential in that middle, with spin–orbit coupling in the valence edge. It and the interface energy are means of the cell's two interfaces. The interface energy is against the bulk semiconductor and the strained contact, whose strain energy is the learned potential's, at the chemical potentials given, which are in the middle of any range that is left free, and against the pure element for any added atoms. That with no reservoir has each cell at the potentials that favour it least, of those that the two crystals allow. A relaxation has settled once its forces are under 0.12 eV/Å and the next step promises under 0.03 eV, or once they are under 0.35 eV/Å and two steps have gained under 0.03 eV.", "check_against_measurements": {"summary": "This method failed its comparison with measurements on such contacts. Against published hole barriers of 38 contacts on bare or terminated diamond, it was 0.62 eV off (root mean square), and 0.31 eV too high on average. The difference between two contacts or terminations was 0.66 eV off, which ties with the 0.67 eV of predicting none. Compounds and interface energies are unchecked. That comparison came before terminated faces were made to keep their order, and a rerun of most of those cases was no better. The calculated gap is 5.30 eV, against a measured 5.47 (as quoted by Baumann and Nemanich, Journal of Applied Physics 83, 2072, 1998). So these values are this method's, and aren't known to be a real contact's.", "properties": {}}, "notes": ["with one cell, the barrier is that of the arrangement found, and another search could give a different one", "every interface is clean and at 0 K; the search lets the outer 3 to 4 Å of each crystal mix, which for a reactive metal can take up most or all of the contact, as that may be only 11 Å thick", "the search is short and can miss the lowest arrangement, and the barriers have no image lowering or band bending", "the k-mesh is shifted to leave out the zone's centre, so states at a band's very edge aren't sampled; a negative barrier means that the Fermi level lies in the band, and its size is rough", "VASP supplied the band edges' small steps from the k-mesh to the true extrema, and the spin–orbit shift"], "electron_barrier_eV": 3.47, "hole_barrier_eV": 1.82, "hse06_band_gap_eV": 5.3, "interface_energy_J_per_m2": 5.13, "interface_energy_with_no_reservoir_J_per_m2": 5.49, "values_are": "means over the cells", "cells_without_a_result": 0, "barrier_standard_error_eV": 0.14, "barrier_standard_error_is": "from the 0.14 eV by which such a contact's cells usually scatter", "chemical_potentials_against_the_elements_eV": {"C": 0.0, "Cr": -0.23, "Si": -0.7}, "cells": [{"contact_face": "(110)", "contact_strains_percent": [3.2, -2.6], "area_angstrom2": 57.1, "formula": "C180Cr47Si12", "electron_barrier_eV": 3.47, "hole_barrier_eV": 1.82, "interface_energy_J_per_m2": 5.13, "rough_electron_barriers_at_the_semiconductors_upper_and_lower_faces_from_the_field_in_its_middle_eV": [3.57, 3.38], "k_mesh": [4, 4, 1], "largest_force_eV_per_angstrom": 0.345, "relaxation_settled": true, "thickest_mixed_layer_angstrom": 0.0, "contact_atoms": 59, "contact_atoms_over_3.6_angstrom_from_the_semiconductors": 33, "structure_from_the_learned_potential": {"lattice_angstrom": [[-7.553, 0.0, 0.0], [-2.518, -7.553, 0.0], [1.277, 1.37, 29.757]], "species": ["Cr", "Cr", "Cr", "Cr", "Si", "Si", "Si", "Si", "Cr", "Cr", "Cr", "Cr", "Cr", "Cr", "Cr", "Cr", "Cr", "Cr", "Cr", "Cr", "C", "C", "C", "C", "C", "C", "C", "C", "C", "C", "C", "C", "C", "C", "C", "C", "C", "C", "C", "C", "C", "C", "C", "C", "C", "C", "C", "C", "C", "C", "C", "C", "C", "C", "C", "C", "C", "C", "C", "C", "C", "C", "C", "C", "C", "C", "C", "C", "C", "C", "C", "C", "C", "C", "C", "C", "C", "C", "C", "C", "C", "C", "C", "C", "C", "C", "C", "C", "C", "C", "C", "C", "C", "C", "C", "C", "C", "C", "C", "C", "C", "C", "C", "C", "C", "C", "C", "C", "C", "C", "C", "C", "C", "C", "C", "C", "C", "C", "C", "C", "C", "C", "C", "C", "C", "C", "C", "C", "C", "C", "C", "C", "C", "C", "C", "C", "C", "C", "C", "C", "C", "C", "C", "C", "C", "C", "C", "C", "C", "C", "C", "C", "C", "C", "C", "C", "C", "C", "C", "C", "C", "C", "C", "C", "C", "C", "C", "C", "C", "C", "C", "C", "C", "C", "C", "C", "C", "C", "C", "C", "C", "C", "C", "C", "C", "C", "C", "C", "C", "C", "C", "C", "C", "C", "C", "C", "C", "C", "C", "C", "Cr", "Cr", "Cr", "Cr", "Cr", "Cr", "Cr", "Cr", "Cr", "Cr", "Cr", "Si", "Si", "Si", "Si", "Cr", "Cr", "Cr", "Cr", "Cr", "Cr", "Cr", "Cr", "Cr", "Cr", "Cr", "Cr", "Si", "Si", "Si", "Si", "Cr", "Cr", "Cr", "Cr", "Cr", "Cr", "Cr", "Cr"], "cartesian_positions_angstrom": [[-6.297, -0.777, -13.904], [-3.768, -1.746, -13.906], [-3.787, -4.578, -13.856], [-8.795, -5.497, -13.854], [-6.887, -6.875, -13.155], [-5.695, -3.2, -13.152], [-3.172, -6.927, -13.12], [-1.858, -3.146, -13.118], [-7.573, -1.664, -12.244], [-2.495, -0.855, -12.248], [-5.079, -5.501, -12.158], [-7.506, -4.571, -12.158], [-5.032, -1.261, -11.893], [-2.514, -5.039, -11.681], [-8.794, -6.916, -11.515], [-3.784, -3.165, -11.513], [-6.35, -7.031, -10.811], [-6.24, -3.033, -10.811], [-1.351, -2.806, -10.776], [-3.684, -7.255, -10.778], [-7.554, -1.275, -9.915], [-2.526, -1.238, -9.918], [-5.038, -1.252, -9.888], [-7.567, -4.243, -9.711], [-5.009, -4.235, -9.705], [-5.015, -5.826, -9.714], [-7.579, -5.836, -9.706], [-2.492, -5.863, -9.709], [-2.536, -4.21, -9.709], [-3.784, -1.278, -9.018], [-6.296, -1.242, -9.021], [-1.266, -1.258, -9.006], [-8.808, -6.187, -8.878], [-3.774, -3.879, -8.883], [-8.814, -3.855, -8.864], [-6.288, -6.215, -8.865], [-3.769, -6.209, -8.865], [-6.298, -3.848, -8.864], [-3.781, -2.551, -8.069], [-8.819, -7.524, -8.075], [-6.3, -7.545, -8.052], [-6.294, -2.523, -8.048], [-1.261, -2.536, -8.044], [-3.762, -7.53, -8.05], [-6.293, -5.033, -7.902], [-8.814, -5.031, -7.887], [-3.774, -5.031, -7.89], [-7.564, -7.559, -7.161], [-5.036, -2.508, -7.152], [-2.522, -2.524, -7.158], [-7.554, -2.509, -7.15], [-7.548, 0.002, -7.148], [-5.033, -7.55, -7.162], [-7.552, -5.035, -7.042], [-2.518, -5.036, -7.045], [-5.035, -5.042, -7.044], [-5.03, -1.253, -6.249], [-2.513, -1.256, -6.267], [-7.559, -1.255, -6.249], [-2.518, -6.308, -6.209], [-7.555, -6.317, -6.216], [-5.035, -3.761, -6.215], [-7.555, -3.757, -6.214], [-5.039, -6.314, -6.209], [-2.519, -3.762, -6.209], [-3.763, -1.26, -5.357], [-6.295, -1.259, -5.358], [-1.266, -1.261, -5.349], [-6.298, -6.304, -5.329], [-3.778, -6.308, -5.326], [-8.812, -6.307, -5.33], [-3.777, -3.76, -5.331], [-6.297, -3.762, -5.335], [-8.812, -3.762, -5.328], [-6.296, -2.514, -4.452], [-3.776, -5.031, -4.449], [-3.776, -0.004, -4.451], [-1.257, -2.517, -4.447], [-8.81, -5.035, -4.448], [-3.778, -2.514, -4.449], [-8.811, -7.558, -4.452], [-6.294, -5.03, -4.447], [-3.779, -7.556, -4.446], [-2.518, -5.036, -3.561], [-2.518, -2.518, -3.561], [-7.553, -5.036, -3.561], [-7.553, -2.518, -3.561], [-7.553, 0.0, -3.561], [-5.036, -5.036, -3.561], [-5.036, -2.518, -3.561], [-5.036, 0.0, -3.561], [-2.518, 0.0, -3.561], [-2.518, -3.777, -2.67], [-2.518, -1.259, -2.67], [-7.553, -3.777, -2.67], [-7.553, -1.259, -2.67], [-2.518, -6.294, -2.67], [-5.036, -3.777, -2.67], [-5.036, -1.259, -2.67], [-7.553, -6.294, -2.67], [-5.036, -6.294, -2.67], [-8.812, -6.294, -1.78], [-1.259, -3.777, -1.78], [-6.294, -6.294, -1.78], [-6.294, -3.777, -1.78], [-6.294, -1.259, -1.78], [-3.777, -6.294, -1.78], [-3.777, -3.777, -1.78], [-3.777, -1.259, -1.78], [-1.259, -1.259, -1.78], [-8.812, -5.036, -0.89], [-1.259, -2.518, -0.89], [-6.294, -5.036, -0.89], [-6.294, -2.518, -0.89], [-6.294, 0.0, -0.89], [-3.777, -5.036, -0.89], [-3.777, -2.518, -0.89], [-3.777, 0.0, -0.89], [-1.259, 0.0, -0.89], [-7.553, -7.553, 0.0], [-7.553, -5.036, 0.0], [-5.036, -7.553, 0.0], [-5.036, -5.036, 0.0], [-5.036, -2.518, 0.0], [-2.518, -7.553, 0.0], [-2.518, -5.036, 0.0], [-2.518, -2.518, 0.0], [-7.553, -2.518, 0.0], [-7.553, -6.294, 0.89], [-7.553, -3.777, 0.89], [-5.036, -6.294, 0.89], [-5.036, -3.777, 0.89], [-5.036, -1.259, 0.89], [-2.518, -6.294, 0.89], [-2.518, -3.777, 0.89], [-2.518, -1.259, 0.89], [-7.553, -1.259, 0.89], [-3.777, -1.259, 1.78], [-6.294, -6.294, 1.78], [-1.259, -1.259, 1.78], [-3.777, -6.294, 1.78], [-3.777, -3.777, 1.78], [-6.294, -1.259, 1.78], [-8.812, -6.294, 1.78], [-8.812, -3.777, 1.78], [-6.294, -3.777, 1.78], [-6.294, -7.553, 2.67], [-6.294, -5.036, 2.67], [-3.777, -7.553, 2.67], [-3.777, -5.036, 2.67], [-3.777, -2.518, 2.67], [-8.812, -7.553, 2.67], [-8.812, -5.036, 2.67], [-1.259, -2.518, 2.67], [-6.294, -2.518, 2.67], [-2.518, -2.518, 3.561], [-2.518, 0.0, 3.561], [-7.553, -2.518, 3.561], [-2.518, -7.553, 3.561], [-2.518, -5.036, 3.561], [-5.036, -2.518, 3.561], [-7.553, -7.553, 3.561], [-7.553, -5.036, 3.561], [-5.036, -5.036, 3.561], [-2.516, -3.778, 4.396], [-5.03, -3.778, 4.391], [-7.555, -3.78, 4.398], [-2.521, -1.266, 4.461], [-7.562, -1.261, 4.473], [-5.038, -1.259, 4.478], [-5.034, -6.288, 4.482], [-7.565, -6.291, 4.494], [-2.518, -6.287, 4.498], [-6.289, -3.77, 5.229], [-3.773, -3.777, 5.234], [-8.812, -3.796, 5.258], [-3.774, -1.279, 5.356], [-6.294, -6.274, 5.366], [-1.271, -1.273, 5.362], [-6.302, -1.276, 5.392], [-3.779, -6.271, 5.401], [-8.82, -6.286, 5.435], [-1.272, -2.601, 6.19], [-3.781, -2.591, 6.185], [-6.301, -4.948, 6.187], [-6.3, -2.61, 6.209], [-3.771, -4.933, 6.22], [-8.822, -4.955, 6.282], [-3.787, -0.01, 6.323], [-3.79, -7.562, 6.317], [-8.828, -7.568, 6.355], [-5.054, -2.922, 7.013], [-5.019, -4.587, 7.027], [-2.532, -2.975, 7.04], [-7.523, -2.986, 7.06], [-7.543, -4.597, 7.061], [-2.542, -4.576, 7.081], [-0.039, -0.036, 7.179], [-2.52, -0.019, 7.217], [-7.558, -7.55, 7.242], [-6.196, -5.978, 8.042], [-3.851, -1.52, 8.052], [-1.212, -1.709, 8.065], [-3.654, -5.514, 8.677], [-6.26, -1.789, 8.763], [-5.015, -3.684, 8.959], [-2.5, -7.405, 9.097], [-7.599, -4.049, 9.22], [-2.471, -3.186, 9.45], [-7.524, -7.031, 9.469], [-2.506, -0.314, 9.492], [-9.35, -5.489, 10.314], [-5.67, -5.568, 10.34], [-4.371, -1.771, 10.378], [-0.625, -1.807, 10.387], [-6.305, -3.228, 11.063], [-3.732, -4.141, 11.084], [-3.751, -6.955, 11.133], [-6.269, -0.368, 11.151], [-1.24, -3.663, 11.882], [-6.278, -7.445, 11.898], [-2.501, -1.776, 11.917], [-7.532, -5.561, 11.904], [-5.011, -5.082, 12.702], [-7.53, -1.308, 12.727], [-2.488, -6.012, 12.707], [-5.028, -2.265, 12.71], [-3.127, -3.67, 13.493], [-8.162, -7.442, 13.496], [-6.904, -3.668, 13.488], [-4.382, -7.439, 13.49], [-8.785, -5.077, 14.277], [-3.759, -1.319, 14.258], [-1.245, -2.261, 14.284], [-6.273, -6.02, 14.255], [-6.282, -1.778, 15.077], [-3.747, -5.56, 15.074], [-2.498, -7.444, 15.091], [-5.018, -3.667, 15.098]]}, "structure_relaxed_in_r2scan": {"lattice_angstrom": [[-7.553, 0.0, 0.0], [-2.518, -7.553, 0.0], [1.301, 1.383, 29.785]], "species": ["Cr", "Cr", "Cr", "Cr", "Si", "Si", "Si", "Si", "Cr", "Cr", "Cr", "Cr", "Cr", "Cr", "Cr", "Cr", "Cr", "Cr", "Cr", "Cr", "C", "C", "C", "C", "C", "C", "C", "C", "C", "C", "C", "C", "C", "C", "C", "C", "C", "C", "C", "C", "C", "C", "C", "C", "C", "C", "C", "C", "C", "C", "C", "C", "C", "C", "C", "C", "C", "C", "C", "C", "C", "C", "C", "C", "C", "C", "C", "C", "C", "C", "C", "C", "C", "C", "C", "C", "C", "C", "C", "C", "C", "C", "C", "C", "C", "C", "C", "C", "C", "C", "C", "C", "C", "C", "C", "C", "C", "C", "C", "C", "C", "C", "C", "C", "C", "C", "C", "C", "C", "C", "C", "C", "C", "C", "C", "C", "C", "C", "C", "C", "C", "C", "C", "C", "C", "C", "C", "C", "C", "C", "C", "C", "C", "C", "C", "C", "C", "C", "C", "C", "C", "C", "C", "C", "C", "C", "C", "C", "C", "C", "C", "C", "C", "C", "C", "C", "C", "C", "C", "C", "C", "C", "C", "C", "C", "C", "C", "C", "C", "C", "C", "C", "C", "C", "C", "C", "C", "C", "C", "C", "C", "C", "C", "C", "C", "C", "C", "C", "C", "C", "C", "C", "C", "C", "C", "C", "C", "C", "C", "C", "Cr", "Cr", "Cr", "Cr", "Cr", "Cr", "Cr", "Cr", "Cr", "Cr", "Cr", "Si", "Si", "Si", "Si", "Cr", "Cr", "Cr", "Cr", "Cr", "Cr", "Cr", "Cr", "Cr", "Cr", "Cr", "Cr", "Si", "Si", "Si", "Si", "Cr", "Cr", "Cr", "Cr", "Cr", "Cr", "Cr", "Cr"], "cartesian_positions_angstrom": [[-6.312, -0.768, -13.925], [-3.759, -1.751, -13.922], [-3.797, -4.571, -13.86], [-8.789, -5.499, -13.856], [-6.878, -6.891, -13.153], [-5.715, -3.186, -13.157], [-3.203, -6.924, -13.133], [-1.833, -3.148, -13.129], [-7.574, -1.65, -12.273], [-2.502, -0.87, -12.271], [-5.105, -5.472, -12.168], [-7.492, -4.601, -12.173], [-5.038, -1.263, -11.857], [-2.522, -5.038, -11.679], [-8.805, -6.908, -11.628], [-3.784, -3.165, -11.628], [-6.358, -7.046, -10.781], [-6.226, -3.03, -10.784], [-1.338, -2.818, -10.793], [-3.691, -7.259, -10.795], [-7.558, -1.254, -9.93], [-2.51, -1.262, -9.929], [-5.036, -1.261, -9.877], [-7.574, -4.241, -9.736], [-5.009, -4.238, -9.725], [-5.019, -5.832, -9.736], [-7.576, -5.835, -9.724], [-2.502, -5.87, -9.72], [-2.537, -4.2, -9.722], [-3.771, -1.289, -9.026], [-6.297, -1.229, -9.023], [-1.255, -1.259, -8.997], [-8.812, -6.19, -8.89], [-3.776, -3.878, -8.888], [-8.824, -3.867, -8.868], [-6.288, -6.207, -8.86], [-3.77, -6.202, -8.868], [-6.302, -3.873, -8.863], [-3.779, -2.549, -8.084], [-8.819, -7.52, -8.083], [-6.29, -7.552, -8.065], [-6.301, -2.526, -8.072], [-1.264, -2.533, -8.054], [-3.765, -7.536, -8.055], [-6.298, -5.04, -7.898], [-8.81, -5.037, -7.895], [-3.774, -5.032, -7.895], [-7.556, -7.558, -7.167], [-5.04, -2.521, -7.168], [-2.524, -2.528, -7.163], [-7.551, -2.519, -7.158], [-7.548, 0.01, -7.152], [-5.032, -7.55, -7.161], [-7.556, -5.036, -7.043], [-2.516, -5.029, -7.048], [-5.035, -5.039, -7.05], [-5.037, -1.264, -6.264], [-2.522, -1.26, -6.266], [-7.55, -1.259, -6.26], [-2.516, -6.303, -6.213], [-7.557, -6.316, -6.217], [-5.033, -3.762, -6.218], [-7.552, -3.759, -6.212], [-5.033, -6.313, -6.212], [-2.522, -3.757, -6.209], [-3.778, -1.256, -5.36], [-6.293, -1.258, -5.356], [-1.261, -1.257, -5.363], [-6.296, -6.309, -5.336], [-3.774, -6.308, -5.33], [-8.813, -6.303, -5.329], [-3.779, -3.761, -5.325], [-6.292, -3.767, -5.334], [-8.813, -3.762, -5.332], [-6.294, -2.517, -4.454], [-3.778, -5.037, -4.448], [-3.777, -0.003, -4.451], [-1.259, -2.511, -4.453], [-8.81, -5.031, -4.448], [-3.777, -2.508, -4.45], [-8.811, -7.555, -4.451], [-6.295, -5.039, -4.45], [-3.777, -7.558, -4.45], [-2.518, -5.036, -3.561], [-2.518, -2.518, -3.561], [-7.553, -5.036, -3.561], [-7.553, -2.518, -3.561], [-7.553, 0.0, -3.561], [-5.036, -5.036, -3.561], [-5.036, -2.518, -3.561], [-5.036, 0.0, -3.561], [-2.518, 0.0, -3.561], [-2.518, -3.777, -2.67], [-2.518, -1.259, -2.67], [-7.553, -3.777, -2.67], [-7.553, -1.259, -2.67], [-2.518, -6.294, -2.67], [-5.036, -3.777, -2.67], [-5.036, -1.259, -2.67], [-7.553, -6.294, -2.67], [-5.036, -6.294, -2.67], [-8.812, -6.294, -1.78], [-1.259, -3.777, -1.78], [-6.294, -6.294, -1.78], [-6.294, -3.777, -1.78], [-6.294, -1.259, -1.78], [-3.777, -6.294, -1.78], [-3.777, -3.777, -1.78], [-3.777, -1.259, -1.78], [-1.259, -1.259, -1.78], [-8.812, -5.036, -0.89], [-1.259, -2.518, -0.89], [-6.294, -5.036, -0.89], [-6.294, -2.518, -0.89], [-6.294, 0.0, -0.89], [-3.777, -5.036, -0.89], [-3.777, -2.518, -0.89], [-3.777, 0.0, -0.89], [-1.259, 0.0, -0.89], [-7.553, -7.553, 0.0], [-7.553, -5.036, 0.0], [-5.036, -7.553, 0.0], [-5.036, -5.036, 0.0], [-5.036, -2.518, 0.0], [-2.518, -7.553, 0.0], [-2.518, -5.036, 0.0], [-2.518, -2.518, 0.0], [-7.553, -2.518, 0.0], [-7.553, -6.294, 0.89], [-7.553, -3.777, 0.89], [-5.036, -6.294, 0.89], [-5.036, -3.777, 0.89], [-5.036, -1.259, 0.89], [-2.518, -6.294, 0.89], [-2.518, -3.777, 0.89], [-2.518, -1.259, 0.89], [-7.553, -1.259, 0.89], [-3.777, -1.259, 1.78], [-6.294, -6.294, 1.78], [-1.259, -1.259, 1.78], [-3.777, -6.294, 1.78], [-3.777, -3.777, 1.78], [-6.294, -1.259, 1.78], [-8.812, -6.294, 1.78], [-8.812, -3.777, 1.78], [-6.294, -3.777, 1.78], [-6.294, -7.553, 2.67], [-6.294, -5.036, 2.67], [-3.777, -7.553, 2.67], [-3.777, -5.036, 2.67], [-3.777, -2.518, 2.67], [-8.812, -7.553, 2.67], [-8.812, -5.036, 2.67], [-1.259, -2.518, 2.67], [-6.294, -2.518, 2.67], [-2.518, -2.518, 3.561], [-2.518, 0.0, 3.561], [-7.553, -2.518, 3.561], [-2.518, -7.553, 3.561], [-2.518, -5.036, 3.561], [-5.036, -2.518, 3.561], [-7.553, -7.553, 3.561], [-7.553, -5.036, 3.561], [-5.036, -5.036, 3.561], [-2.501, -3.781, 4.397], [-5.03, -3.776, 4.387], [-7.548, -3.78, 4.4], [-2.517, -1.264, 4.464], [-7.554, -1.261, 4.482], [-5.037, -1.263, 4.478], [-5.035, -6.285, 4.478], [-7.553, -6.29, 4.49], [-2.508, -6.286, 4.499], [-6.286, -3.769, 5.232], [-3.765, -3.779, 5.22], [-8.801, -3.8, 5.267], [-3.774, -1.273, 5.362], [-6.291, -6.276, 5.377], [-1.269, -1.264, 5.372], [-6.294, -1.274, 5.407], [-3.778, -6.263, 5.394], [-8.803, -6.278, 5.438], [-1.259, -2.607, 6.188], [-3.777, -2.607, 6.176], [-6.287, -4.933, 6.193], [-6.294, -2.61, 6.213], [-3.76, -4.926, 6.207], [-8.811, -4.952, 6.294], [-3.774, -0.009, 6.305], [-3.78, -7.538, 6.319], [-8.811, -7.563, 6.365], [-5.042, -2.917, 7.016], [-5.01, -4.581, 7.035], [-2.527, -2.984, 7.054], [-7.518, -2.982, 7.067], [-7.527, -4.594, 7.086], [-2.541, -4.589, 7.087], [-0.024, -0.017, 7.18], [-2.518, 0.003, 7.226], [-7.538, -7.566, 7.251], [-6.203, -5.977, 8.08], [-3.835, -1.524, 8.043], [-1.198, -1.726, 8.066], [-3.595, -5.459, 8.706], [-6.225, -1.726, 8.814], [-4.98, -3.683, 8.953], [-2.52, -7.389, 9.081], [-7.567, -4.064, 9.273], [-2.436, -3.172, 9.472], [-7.515, -6.994, 9.462], [-2.495, -0.286, 9.511], [-9.325, -5.476, 10.321], [-5.646, -5.564, 10.363], [-4.335, -1.741, 10.375], [-0.599, -1.802, 10.39], [-6.282, -3.225, 11.038], [-3.708, -4.12, 11.097], [-3.738, -6.93, 11.139], [-6.243, -0.349, 11.16], [-1.212, -3.65, 11.906], [-6.264, -7.43, 11.918], [-2.476, -1.753, 11.92], [-7.507, -5.534, 11.911], [-4.981, -5.056, 12.718], [-7.5, -1.291, 12.731], [-2.478, -6.0, 12.727], [-5.004, -2.26, 12.711], [-3.101, -3.648, 13.506], [-8.141, -7.424, 13.508], [-6.885, -3.655, 13.496], [-4.367, -7.43, 13.498], [-8.767, -5.05, 14.293], [-3.736, -1.301, 14.272], [-1.227, -2.253, 14.303], [-6.257, -6.008, 14.271], [-6.258, -1.764, 15.08], [-3.732, -5.546, 15.082], [-2.48, -7.43, 15.091], [-5.0, -3.656, 15.092]]}}], "notes_on_the_results": {"notes": ["the search could add or remove atoms at the chemical potentials given, as if from a reservoir, and the interface energy includes what that gained; had the two crystals been their only source, with pure elements left over, the same cells would give 5.49 J/m², or less if those elements reacted in turn"]}, "run_times": ["structure search with the learned potential PET-MAD (239 atoms): 1,697 s on 16 vCPUs (AMD EPYC).", "r²SCAN relaxation in our DFT code (239 atoms): 573 s on 16 vCPUs (AMD EPYC).", "r²SCAN single point in our DFT code (239 atoms): 2,235 s on 16 vCPUs (Intel Xeon)."]}